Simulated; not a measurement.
{"material": "amorphous SiO₂/largely crystalline HfO₂ with an oxide layer of 75% Ba and 25% Gd", "family": "dipole layers between amorphous silica and largely crystalline hafnia", "design": {"dopant": "Gd", "codopant": "Ba", "share": 75}, "added_cations_1e14_per_cm2": {"Ba": 5.44, "Gd": 1.81}, "method": "Learned potentials made this structure. NEP89 quenched the two films, and PET-MAD relaxed them, and then, with every mass set to 25 u, melted the middle of the stack at 5000 K, held it at 3200 K for 4.5 ps, cooled it to 1400 K in 9 ps and then to 100 K, and relaxed it. r²SCAN in VASP at 420 eV (PAW, Γ point, dipole correction) then relaxed it for up to 12 steps, towards 0.12 eV/Å. Atoms tagged 0 stayed where the potentials put them, and those tagged 2 moved as one body. A threshold shift is the vacuum step of a blank, which is the same stack with a layer of HfO₂, less this stack's. The learned potential is poor for open 4f shells, so it melted Y in place of Gd, and only the DFT relaxation tells the two apart. There Gd is trivalent, with its 4f electrons held in the core, so their levels are left out of the gap. Our DFT code has no PAW file of Eu, Gd or Yb with 4f in the core, so VASP calculated these cells. The undoped ones are our DFT code's.", "check_against_measurements": "This method missed its check: for six elements, differences between mean shifts were 0.32 V off, where 0.25 was allowed and predicting no change gives 0.44. That supports a large change's direction, and not its size. The other quantities are unchecked. No measured shift was compared for Ba. Measured with Gd alone, in other stacks: about −0.35 V from a cap of unknown dose, though +0.11 V without the gate's silicon overlayer (Caraveo-Frescas et al., Applied Physics Letters, 2012).", "limits": "There is no silicon channel, gate metal or fixed charge, and the layer was put at the interface by hand. The potentials have no explicit long-range electrostatics. PET-MAD's energies favour large dipoles more than r²SCAN's do, so it probably exaggerates differences between layers. The slab's free faces can set its gap. The melt's height is fixed by an assumed volume for each oxide, which the added thickness mostly repeats.", "note": "This is one small glass. Its step scatters from glass to glass by 0.6 to 1.2 V, depending on the layer, so only the mean of many is a prediction. A state's shares are of its weight inside VASP's PAW spheres, and another division would give other shares.", "zero_of_the_shifts": "The blank only adds HfO₂ to HfO₂, which should shift nothing, yet its vacuum step lies 0.26 ± 0.05 V from that of the stack with no layer, for an unknown cause. So the zero of these shifts is unsure by about that much, and those from the blank were mostly more negative than the measured ones.", "threshold_shift_of_all_cells_V": {"mean": -1.005, "standard_error": 0.079, "cells": 126, "mean_from_the_stack_with_no_layer": -0.74}, "r2SCAN": {"vacuum_step_hafnia_less_silica_eV": -1.542, "slab_gap_eV": 3.659, "highest_filled_state_shares": {"Si": 0.01, "O": 0.95, "Hf": 0.0, "Ba": 0.04, "Gd": 0.0}, "lowest_empty_state_shares": {"Si": 0.0, "O": 0.15, "Hf": 0.84, "Ba": 0.0, "Gd": 0.01}, "threshold_shift_V": 0.146, "largest_force_left_eV_per_angstrom": 0.093, "dopants": {"Ba": {"effective_coordination_number": 5.94, "oxygen_bond_angstrom": 2.716, "share_of_its_oxygens_on_Si": 0.48, "share_of_its_oxygens_on_Hf": 0.58}, "Gd": {"effective_coordination_number": 3.81, "oxygen_bond_angstrom": 2.201, "share_of_its_oxygens_on_Si": 0.5, "share_of_its_oxygens_on_Hf": 0.38}}, "Si_O_Si_bridges": 42, "oxygens_on_one_Si": 12, "O_O_bonds": 0}, "structure_from_the_learned_potentials": {"cell_angstrom": [10.5, 10.5, 29.0], "elements": "Si O O Si O O O O O O O O O O Si O O O O Si O Si O Si O O O Si O O Si O Si Si O O O O O Si O O Si Si Si Si Si O O O O O O Si Si O O O Si Si Si Si O O O O O O Si Si O O O O Hf O O Hf Hf O O Hf O O O O O Hf Hf O O Hf Hf O O Hf O O O O O Hf O O O Hf Hf Hf O O Hf O O O Hf O O O O O O O O Hf O Hf Hf Hf Hf O O O O O O O O Hf Hf Hf Hf O O O Ba Gd O O O O Ba O Ba O Ba Ba O Ba Gd O O", "tags": "10011111001101001000000010101101100110010001010000011001001111001111100122122122222111111222112121112121222112121222112211221121211122121222111111111111111111111", "positions_angstrom": [[6.002, 5.832, 9.519], [6.033, 1.217, 6.086], [3.886, 8.082, 8.402], [4.122, 4.426, 11.402], [3.544, 2.253, 12.981], [9.34, 7.462, 10.4], [9.755, 0.884, 9.796], [7.308, 4.675, 12.669], [4.447, 2.524, 7.812], [1.002, 2.716, 5.049], [4.123, 4.814, 12.998], [7.097, 4.743, 9.998], [8.086, 0.843, 7.772], [1.381, 7.684, 9.526], [3.244, 1.565, 8.342], [6.092, 9.52, 7.618], [0.943, 3.992, 13.37], [9.304, 9.105, 7.821], [6.905, 5.936, 5.814], [1.547, 9.244, 5.653], [5.449, 5.414, 8.065], [9.769, 4.477, 8.282], [0.288, 3.91, 7.182], [2.596, 6.413, 5.776], [7.769, 2.739, 15.808], [10.462, 9.365, 5.374], [7.955, 9.619, 9.972], [6.982, 0.121, 6.788], [7.431, 8.235, 12.161], [4.68, 5.724, 10.563], [2.14, 1.703, 5.664], [7.95, 2.522, 11.103], [7.836, 8.108, 10.622], [4.805, 9.402, 8.589], [7.857, 9.764, 5.72], [0.121, 5.358, 9.31], [0.654, 5.974, 11.603], [8.753, 5.523, 7.592], [1.642, 5.239, 5.178], [4.009, 3.444, 13.948], [5.622, 3.816, 5.913], [9.032, 7.354, 5.757], [8.516, 5.862, 6.028], [6.717, 2.058, 14.782], [4.952, 2.414, 6.262], [9.357, 2.404, 10.281], [9.152, 8.893, 6.185], [4.192, 6.049, 5.756], [2.104, 0.169, 5.112], [2.278, 7.878, 5.071], [9.487, 4.816, 5.166], [2.823, 1.67, 9.898], [0.134, 3.094, 11.126], [5.515, 5.344, 6.429], [2.284, 7.912, 8.153], [5.138, 9.446, 10.142], [2.138, 6.531, 7.331], [2.01, 1.713, 7.3], [8.841, 10.34, 8.832], [0.237, 6.709, 10.175], [1.024, 4.414, 11.83], [6.996, 3.867, 11.359], [3.814, 0.082, 8.18], [1.738, 9.137, 7.256], [9.074, 3.232, 8.956], [2.521, 4.134, 11.136], [6.749, 7.244, 9.72], [5.37, 3.348, 11.235], [4.622, 10.416, 15.255], [0.465, 4.179, 5.591], [3.65, 2.209, 5.314], [4.713, 9.437, 16.559], [7.441, 10.118, 23.884], [2.193, 3.107, 23.902], [7.415, 8.5, 19.776], [2.193, 10.112, 23.89], [4.636, 6.604, 23.951], [2.491, 8.113, 19.901], [6.065, 3.107, 22.41], [9.88, 3.111, 23.948], [7.44, 3.114, 23.878], [0.82, 10.112, 22.418], [9.882, 6.614, 23.942], [3.58, 7.001, 15.578], [8.504, 10.335, 19.443], [6.142, 10.125, 20.331], [0.525, 2.241, 15.631], [1.068, 4.208, 15.473], [5.222, 5.112, 19.746], [2.193, 6.614, 23.9], [4.636, 3.102, 23.946], [0.822, 3.114, 22.427], [2.099, 4.866, 19.688], [9.014, 7.905, 18.74], [10.205, 4.862, 22.132], [4.762, 10.151, 18.589], [2.229, 8.36, 21.938], [0.858, 8.821, 16.825], [6.518, 7.242, 15.411], [6.026, 8.447, 18.366], [7.477, 8.362, 21.933], [10.032, 9.687, 18.236], [10.204, 8.363, 22.126], [0.98, 6.6, 20.244], [2.232, 4.864, 21.945], [8.735, 8.362, 23.515], [3.485, 1.355, 23.523], [7.282, 1.495, 19.755], [3.249, 1.087, 18.259], [7.479, 4.87, 21.929], [1.89, 1.132, 19.63], [4.636, 10.104, 23.948], [6.541, 6.606, 20.313], [9.882, 10.112, 23.941], [8.732, 1.362, 23.512], [7.476, 1.363, 21.926], [8.576, 2.637, 18.774], [6.265, 3.314, 20.27], [10.204, 1.365, 22.128], [4.949, 1.355, 22.127], [0.908, 9.77, 19.981], [5.028, 9.703, 13.876], [4.954, 4.858, 22.136], [3.485, 8.354, 23.524], [0.978, 0.192, 13.235], [1.895, 7.072, 16.596], [8.732, 4.862, 23.515], [5.154, 7.333, 16.814], [6.066, 10.108, 22.416], [1.826, 5.298, 17.669], [3.715, 3.803, 19.427], [3.19, 7.927, 18.06], [2.229, 1.367, 21.938], [4.952, 8.356, 22.133], [9.892, 4.199, 16.738], [7.442, 6.613, 23.894], [5.506, 5.547, 17.831], [0.823, 6.613, 22.424], [6.071, 6.608, 22.421], [3.488, 4.855, 23.528], [9.439, 2.226, 16.988], [3.436, 9.882, 20.084], [3.615, 6.342, 20.14], [1.114, 3.122, 20.212], [8.972, 5.13, 19.506], [1.835, 1.52, 11.87], [0.695, 6.156, 15.266], [0.419, 1.135, 18.254], [5.985, 1.186, 18.333], [3.244, 0.705, 15.347], [5.105, 7.337, 13.032], [9.296, 0.127, 16.532], [8.193, 5.299, 14.925], [7.358, 1.316, 13.55], [7.882, 9.483, 14.53], [5.672, 0.683, 11.641], [3.066, 3.824, 15.203], [4.562, 2.968, 17.147], [1.176, 0.223, 15.332], [5.54, 3.217, 14.516], [5.871, 0.944, 15.631]]}, "structure_after_r2SCAN": {"cell_angstrom": [10.5, 10.5, 29.0], "elements": "Si O O Si O O O O O O O O O O Si O O O O Si O Si O Si O O O Si O O Si O Si Si O O O O O Si O O Si Si Si Si Si O O O O O O Si Si O O O Si Si Si Si O O O O O O Si Si O O O O Hf O O Hf Hf O O Hf O O O O O Hf Hf O O Hf Hf O O Hf O O O O O Hf O O O Hf Hf Hf O O Hf O O O Hf O O O O O O O O Hf O Hf Hf Hf Hf O O O O O O O O Hf Hf Hf Hf O O O Ba Gd O O O O Ba O Ba O Ba Ba O Ba Gd O O", "tags": "10011111001101001000000010101101100110010001010000011001001111001111100122122122222111111222112121112121222112121222112211221121211122121222111111111111111111111", "positions_angstrom": [[6.089, 5.812, 9.485], [6.033, 1.217, 6.086], [3.886, 8.082, 8.402], [4.269, 4.328, 11.346], [3.776, 2.076, 12.866], [9.428, 7.444, 10.398], [9.83, 0.847, 9.761], [7.418, 4.644, 12.56], [4.447, 2.524, 7.812], [1.002, 2.716, 5.049], [4.367, 4.614, 12.957], [7.209, 4.719, 9.905], [8.086, 0.843, 7.772], [1.431, 7.663, 9.549], [3.244, 1.565, 8.342], [6.092, 9.52, 7.618], [1.192, 3.839, 13.334], [9.304, 9.105, 7.821], [6.905, 5.936, 5.814], [1.547, 9.244, 5.653], [5.449, 5.414, 8.065], [9.769, 4.477, 8.282], [0.288, 3.91, 7.182], [2.596, 6.413, 5.776], [8.19, 2.583, 15.654], [10.462, 9.365, 5.374], [8.006, 9.606, 9.97], [6.982, 0.121, 6.788], [7.552, 8.161, 12.116], [4.818, 5.669, 10.567], [2.14, 1.703, 5.664], [8.056, 2.482, 11.062], [7.923, 8.073, 10.574], [4.805, 9.402, 8.589], [7.857, 9.764, 5.72], [0.14, 5.338, 9.309], [0.738, 5.897, 11.608], [8.753, 5.523, 7.592], [1.642, 5.239, 5.178], [4.339, 3.209, 13.851], [5.622, 3.816, 5.913], [9.032, 7.354, 5.757], [8.516, 5.862, 6.028], [7.164, 1.842, 14.633], [4.952, 2.414, 6.262], [9.47, 2.371, 10.258], [9.152, 8.893, 6.185], [4.192, 6.049, 5.756], [2.104, 0.169, 5.112], [2.278, 7.878, 5.071], [9.487, 4.816, 5.166], [2.806, 1.685, 9.879], [0.235, 3.058, 11.107], [5.515, 5.344, 6.429], [2.284, 7.912, 8.153], [5.169, 9.433, 10.134], [2.138, 6.531, 7.331], [2.01, 1.713, 7.3], [8.869, 10.345, 8.821], [0.309, 6.665, 10.194], [1.177, 4.341, 11.807], [7.101, 3.822, 11.254], [3.814, 0.082, 8.18], [1.738, 9.137, 7.256], [9.146, 3.191, 8.94], [2.662, 4.128, 11.095], [6.838, 7.226, 9.666], [5.506, 3.256, 11.099], [5.079, 10.245, 15.172], [0.465, 4.179, 5.591], [3.65, 2.209, 5.314], [5.139, 9.24, 16.461], [8.036, 9.895, 23.696], [2.789, 2.884, 23.713], [7.948, 8.277, 19.599], [2.789, 9.889, 23.701], [5.232, 6.381, 23.762], [3.048, 7.879, 19.732], [6.661, 2.884, 22.222], [10.476, 2.888, 23.759], [8.036, 2.892, 23.689], [1.416, 9.89, 22.23], [10.478, 6.391, 23.753], [4.054, 6.82, 15.42], [9.047, 10.104, 19.329], [6.694, 9.912, 20.157], [0.938, 2.062, 15.51], [1.489, 4.029, 15.477], [5.784, 4.898, 19.59], [2.788, 6.391, 23.712], [5.232, 2.879, 23.757], [1.418, 2.891, 22.238], [2.681, 4.646, 19.527], [9.548, 7.693, 18.585], [10.801, 4.639, 21.944], [5.341, 9.976, 18.442], [2.825, 8.137, 21.75], [1.389, 8.587, 16.775], [6.975, 7.048, 15.286], [6.564, 8.248, 18.187], [8.073, 8.139, 21.745], [10.561, 9.49, 18.137], [10.799, 8.14, 21.938], [1.558, 6.376, 20.057], [2.828, 4.642, 21.757], [9.331, 8.14, 23.327], [4.08, 1.132, 23.335], [7.838, 1.275, 19.6], [3.836, 0.915, 18.146], [8.074, 4.647, 21.74], [2.432, 0.928, 19.453], [5.232, 9.882, 23.76], [7.1, 6.394, 20.132], [10.478, 9.89, 23.752], [9.328, 1.139, 23.324], [8.072, 1.14, 21.738], [9.148, 2.384, 18.643], [6.828, 3.084, 20.102], [10.8, 1.142, 21.94], [5.545, 1.132, 21.938], [1.464, 9.576, 19.847], [5.423, 9.537, 13.787], [5.55, 4.636, 21.947], [4.08, 8.131, 23.335], [1.314, -0.096, 13.23], [2.396, 6.848, 16.466], [9.328, 4.639, 23.327], [5.632, 7.134, 16.691], [6.662, 9.885, 22.227], [2.314, 5.01, 17.487], [4.288, 3.604, 19.258], [3.719, 7.567, 17.908], [2.824, 1.144, 21.75], [5.548, 8.133, 21.944], [10.298, 4.004, 16.668], [8.038, 6.39, 23.706], [6.016, 5.35, 17.675], [1.419, 6.39, 22.235], [6.667, 6.386, 22.232], [4.084, 4.632, 23.34], [9.865, 2.006, 16.814], [4.0, 9.62, 19.875], [4.19, 6.119, 19.994], [1.696, 2.91, 20.039], [9.567, 4.913, 19.275], [1.946, 1.43, 11.898], [1.141, 5.966, 15.186], [0.994, 0.911, 18.065], [6.574, 0.987, 18.156], [3.744, 0.604, 15.269], [5.309, 7.164, 12.986], [9.779, -0.084, 16.452], [8.642, 5.138, 14.711], [7.855, 1.105, 13.424], [8.345, 9.269, 14.354], [5.918, 0.576, 11.64], [3.467, 3.586, 15.156], [5.122, 2.784, 16.996], [1.657, 0.014, 15.317], [5.905, 2.903, 14.302], [6.385, 0.71, 15.519]]}, "run_times": ["melt and quench of 2 cells with the learned potential PET-MAD, 64 runs (161 atoms): 1,948 to 7,378 s each on 4 vCPUs (AMD EPYC, Intel Xeon).", "r²SCAN relaxation in VASP, 126 runs (161 atoms): 1,208 to 7,001 s each on 16 vCPUs (AMD EPYC, Intel Xeon).", "HSE06 single point in VASP, 4 runs (161 atoms): 1,937 to 2,268 s each on 16 vCPUs (AMD EPYC)."]}